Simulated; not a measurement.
{"formula": "HfCrSi", "space_group": "P4/nmm", "property": "orbital make-up of the electronic states", "method": {"name": "r²SCAN, with Löwdin's projections of the states", "program": "our DFT code", "known_error": "In our tests on 61 crystals, our DFT code and VASP agreed within 0.05 eV on a centre and 1 point on a share nine times in ten, but another choice of orbitals often changes a share by 10 to 60% of itself, and typically moves a centre by 0.1 eV, or by 0.3 for an early metal's d and 0.7 for a metal's p."}, "notes": ["Our DFT code projects the states on free atoms' orbitals, made orthogonal by Löwdin's method, and our own script averages over energy, so counts and shares are approximate.", "A shell's centre is the mean energy of the middle 80% of its filled states, over all its element's atoms, and its marks are the means around their 10% and 90% points. Its count includes its share of the bonds, so a formally empty shell has one too.", "Energies are from the Fermi level, and states are counted down to −17 eV. A shell may have gaps between its marks, so its centre is a mean and needn't be a level. Weight in a distant band can pull a mark far out, and the centre too.", "Densities of states are of both spins, and are converged to about 5%, except beside narrow peaks and in dips. Those at the Fermi level are averaged over about 0.1 eV, so beside a steep edge they take in its tail.", "The rest of the states lies in shells that aren't named, such as most elements' outer s, or in no orbital, as between the atoms. Most metals' empty p shells aren't projected on, so their neighbours' counts and shares take in part of that weight.", "These states are calculated without spin–orbit coupling, which would split Hf 5d.", "The remaining notes are on the crystal's structure and ground state.", "r²SCAN can give a metal moments that are too large, or that the real one lacks, and can choose the wrong order.", "r²SCAN's large moments on Cr made several metals' volumes over 5% too large in our tests."], "values": {"filled_shells": {"Hf 5d": {"electrons_per_atom": 3.2, "centre_eV": -2.34, "lower_mark_eV": -6.5, "upper_mark_eV": -0.6}, "Cr 3d": {"electrons_per_atom": 5.0, "centre_eV": -2.32, "lower_mark_eV": -4.4, "upper_mark_eV": -0.9}, "Si 3p": {"electrons_per_atom": 3.1, "centre_eV": -3.35, "lower_mark_eV": -5.4, "upper_mark_eV": -1.3}}, "states_at_the_fermi_level_per_eV_per_atom": 0.4, "mean_states_per_eV_per_atom_in_ranges_from_the_fermi_level": {"−1.5 to 0 eV": 0.69, "−0.3 to 0 eV": 0.37, "0 to 0.3 eV": 0.48, "0 to 1.5 eV": 0.65}, "shares_at_the_fermi_level_percent": {"Cr 3d": 39, "Hf 5d": 37, "Si 3p": 13, "the rest": 11}, "states_at_the_fermi_level_per_eV_per_atom_of_its_element": {"Hf 5d": 0.45, "Cr 3d": 0.48, "Si 3p": 0.15}}, "structure": {"origin_choice": 2, "cell": {"a": 3.709, "c": 6.989}, "sites": [["Hf", "2c", 0.25, 0.25, 0.3559], ["Cr", "2a", 0.75, 0.25, 0], ["Si", "2c", 0.25, 0.25, 0.7499]], "relaxed_in": "r²SCAN", "starting_structure": "a calculated one from the Alexandria database"}, "ground_state": {"method": "r²SCAN", "program": "our DFT code", "energy_above_hull_meV_per_atom": 0, "magnetic_order": "antiferromagnetic"}, "notes_on_the_results": {"notes": ["Within 1.5 eV of the Fermi level the density of states, per eV and atom and averaged over about 0.1 eV, is highest (1.21) at +1.35 eV. Within 1.5 eV of the Fermi level it is lowest (0.36) at −0.25 eV.", "The remaining notes are on the crystal's structure and ground state.", "The crystal's relaxation began in space group Pmmn with 6 atoms in the primitive cell, and ended within 0.03 Å of the higher symmetry of space group P4/nmm."]}, "run_times": {"this_property": ["Our DFT code, r²SCAN single point with density of states (12 atoms, 300 k-points, 1,620-point k-mesh for the density of states, spin-polarised): 38 s on 16 vCPUs (Intel Xeon)."]}}